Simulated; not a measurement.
{"series": "Binding of C₂O₄²⁻, to give Sn(II) with n × oxalate, at a net charge of +2 − 2n", "what_changes": "the number of ligands, n", "about": "These values are gathered from the members' own records, and the series may have further members that aren't given here. A pair of members is compared in the methods that have both. The methods disagree on it if two put it in opposite orders, each by more than any stated margin, and it's otherwise too close to tell if one is within that margin. Signs are counted likewise. A percentage is null where the mean size is within the margin. Agreement between methods doesn't show that they're right.", "quantities": [{"quantity": "log₁₀ K of binding, with 12 outer waters", "methods_and_checks": ["Single points in def2-TZVPD and SMD water, with any CCSD(T) in a local approximation (DLPNO) and near its basis limit, on B3LYP-D4's structures and vibrations of the lowest forms that a learned potential proposed, at 25 °C. Any CCSD(T) has ωB97M-V's outer waters. All methods share their arrangements, which scatter by about 6 kJ/mol a solute, so small differences between members may be chance. Against 553 binding constants that were measured, or follow from measured constants, ωB97M-V's values with 12 outer waters were 2.5 powers of ten off on average (50% of their mean size), with a mean error of +1.8. The other methods' average misses were: PBE0-D3(BJ) 3.3, r²SCAN-D4 2.9, CCSD(T) 2.5 (on 131). Between like-charged cases that differ only in the ion or the ligand, the 2741 changes were off by 67% of their measured mean size, and 92% of the 1754 of a power of ten or more had the right sign. Within one oxidation state, the 2708 changes were off by 67% of their measured mean size, and 92% of the 1736 of a power of ten or more had the right sign. The check of ωB97M-V, whose marks were 2 powers of ten, 50% and 85%, was missed."], "members": [{"member": "n = 1", "note": "[Sn(H₂O)₅]²⁺ + C₂O₄²⁻ ⇌ [Sn(C₂O₄)(H₂O)₂] + 3 H₂O.", "ωB97M-V": 8.4, "PBE0-D3(BJ)": 9.2, "r²SCAN-D4": 8.2, "CCSD(T)": 12.0}, {"member": "n = 2", "note": "[Sn(C₂O₄)(H₂O)₂] + C₂O₄²⁻ ⇌ [Sn(C₂O₄)₂]²⁻ + 2 H₂O.", "ωB97M-V": 8.4, "PBE0-D3(BJ)": 7.9, "r²SCAN-D4": 8.6, "CCSD(T)": 9.3}], "agreement": {"margin": 0.5, "all methods": {"on_each_member's_sign": {"agree": 2, "disagree": 0}, "on_each_pair's_order": {"agree": 0, "disagree": 0, "too_close_to_tell": 1}}, "PBE0-D3(BJ) against ωB97M-V": {"on_each_member's_sign": {"agree": 2, "disagree": 0}, "on_each_pair's_order": {"agree": 0, "disagree": 0, "too_close_to_tell": 1}, "mean_difference": 0.15, "mean_absolute_difference_as_percent_of_the_mean_size": 7.7, "mean_absolute_difference_in_changes_between_members_as_percent_of_their_mean_size": null}, "r²SCAN-D4 against ωB97M-V": {"on_each_member's_sign": {"agree": 2, "disagree": 0}, "on_each_pair's_order": {"agree": 0, "disagree": 0, "too_close_to_tell": 1}, "mean_difference": 0.0, "mean_absolute_difference_as_percent_of_the_mean_size": 2.4, "mean_absolute_difference_in_changes_between_members_as_percent_of_their_mean_size": null}, "CCSD(T) against ωB97M-V": {"on_each_member's_sign": {"agree": 2, "disagree": 0}, "on_each_pair's_order": {"agree": 0, "disagree": 0, "too_close_to_tell": 1}, "mean_difference": 2.25, "mean_absolute_difference_as_percent_of_the_mean_size": 26.8, "mean_absolute_difference_in_changes_between_members_as_percent_of_their_mean_size": null}}}, {"quantity": "log₁₀ K of binding, with no outer waters", "methods_and_checks": ["Single points in def2-TZVPD and SMD water, with any CCSD(T) in a local approximation (DLPNO) and near its basis limit, on B3LYP-D4's structures and vibrations of the lowest forms that a learned potential proposed, at 25 °C. Each species' form was chosen by ωB97M-V, allowing for outer waters, and so needn't be its lowest without them, or in another method. Against 553 binding constants that were measured, or follow from measured constants, ωB97M-V's values with no outer waters were 9.3 powers of ten off on average (185% of their mean size), with a mean error of +9.3. The other methods' average misses were: PBE0-D3(BJ) 10.0, r²SCAN-D4 10.1, LC-ωPBE-D3(BJ) 10.4, CCSD(T) 9.1 (on 188). Between like-charged cases that differ only in the ion or the ligand, the 2741 changes were off by 121% of their measured mean size, and 93% of the 1754 of a power of ten or more had the right sign. Within one oxidation state, the 2708 changes were off by 120% of their measured mean size, and 93% of the 1736 of a power of ten or more had the right sign. The check of ωB97M-V, whose marks were 2 powers of ten, 50% and 85%, was missed."], "members": [{"member": "n = 1", "note": "[Sn(H₂O)₅]²⁺ + C₂O₄²⁻ ⇌ [Sn(C₂O₄)(H₂O)₂] + 3 H₂O.", "ωB97M-V": 21.3, "PBE0-D3(BJ)": 20.9, "r²SCAN-D4": 20.8, "LC-ωPBE-D3(BJ)": 22.5, "CCSD(T)": 24.8}, {"member": "n = 2", "note": "[Sn(C₂O₄)(H₂O)₂] + C₂O₄²⁻ ⇌ [Sn(C₂O₄)₂]²⁻ + 2 H₂O.", "ωB97M-V": 12.8, "PBE0-D3(BJ)": 12.2, "r²SCAN-D4": 13.0, "LC-ωPBE-D3(BJ)": 12.9, "CCSD(T)": 13.7}], "agreement": {"margin": 0.5, "all methods": {"on_each_member's_sign": {"agree": 2, "disagree": 0}, "on_each_pair's_order": {"agree": 1, "disagree": 0}}, "PBE0-D3(BJ) against ωB97M-V": {"on_each_member's_sign": {"agree": 2, "disagree": 0}, "on_each_pair's_order": {"agree": 1, "disagree": 0}, "mean_difference": -0.5, "mean_absolute_difference_as_percent_of_the_mean_size": 2.9, "mean_absolute_difference_in_changes_between_members_as_percent_of_their_mean_size": 2.4}, "r²SCAN-D4 against ωB97M-V": {"on_each_member's_sign": {"agree": 2, "disagree": 0}, "on_each_pair's_order": {"agree": 1, "disagree": 0}, "mean_difference": -0.15, "mean_absolute_difference_as_percent_of_the_mean_size": 2.1, "mean_absolute_difference_in_changes_between_members_as_percent_of_their_mean_size": 8.2}, "LC-ωPBE-D3(BJ) against ωB97M-V": {"on_each_member's_sign": {"agree": 2, "disagree": 0}, "on_each_pair's_order": {"agree": 1, "disagree": 0}, "mean_difference": 0.65, "mean_absolute_difference_as_percent_of_the_mean_size": 3.8, "mean_absolute_difference_in_changes_between_members_as_percent_of_their_mean_size": 12.9}, "CCSD(T) against ωB97M-V": {"on_each_member's_sign": {"agree": 2, "disagree": 0}, "on_each_pair's_order": {"agree": 1, "disagree": 0}, "mean_difference": 2.2, "mean_absolute_difference_as_percent_of_the_mean_size": 12.9, "mean_absolute_difference_in_changes_between_members_as_percent_of_their_mean_size": 30.6}}}, {"quantity": "the product's shortest bond from the centre to that ligand, in Å", "methods_and_checks": ["B3LYP-D4 in C-PCM water, with no outer waters. Each species' form was chosen by ωB97M-V, allowing for outer waters, and so needn't be its lowest without them, or in another method."], "members": [{"member": "n = 1", "note": "In [Sn(C₂O₄)(H₂O)₂].", "B3LYP-D4": 2.194}, {"member": "n = 2", "note": "In [Sn(C₂O₄)₂]²⁻.", "B3LYP-D4": 2.219}]}]}